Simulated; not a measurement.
{"formula": "Sc3Ru2Ga4", "space_group": "C2/m", "property": "relaxed structure and formation energy", "method": {"name": "r²SCAN", "program": "dft", "known_error": "On alloys and other crystals with few anions or none in our tests, it missed measured formation enthalpies by 0.05 eV per atom and volumes by 1.5% on average. Its competing phases and elements may have used any of our builds. Put on one zero, their energies agreed within 0.13 meV per atom in nine of ten, but about one magnetic run in fifty ended in another state."}, "notes": ["A learned potential took the relaxation's first steps, and DFT finished it. No distortion of lower symmetry was looked for, except any that an order of spins or orbitals brings, so the crystal may be unstable against one.", "The hull is built from a list of measured and predicted phases of these elements, in the same method. Most of those were relaxed by a learned potential and then loosely by DFT, which in a few left the potential's cell as it was.", "In our tests the cohesive energies of 22 transition metals missed by 0.4 eV per atom on average, and a compound carries its elements' errors in proportion.", "The states at the Fermi level are averaged over about 0.1 eV.", "A label such as Sc1 counts that element's sites, in the structure's order.", "The formation energy is relative to hcp Sc (ferromagnetic in r²SCAN, unlike the real metal; the moments lower that metal by about 40 meV per Sc atom), hcp Ru and α-Ga.", "Our list of phases has no other structure of this formula, so none was compared."], "values": {"formation_energy_eV_per_atom": -0.654, "energy_above_hull_meV_per_atom": 40, "cohesive_energy_eV_per_atom": 4.66, "band_gap_eV": 0.0, "states_at_fermi_level_per_eV_per_atom": 0.32, "unenhanced_sommerfeld_coefficient_mJ_per_K2_per_mol_of_atoms": 0.75, "density_g_per_cm3": 6.7, "volume_Å3_per_atom": 16.95, "magnetic_order": "none", "dimensions_of_bonding": 3, "is_polar": false, "nearest_neighbours_Å": {"Ru–Ga": 2.47, "Sc–Ga": 2.78}, "neighbours": {"Sc1": "8 Ga (4 at 2.78, 2 at 2.96 and 2 at 3.36 Å), 4 Ru at 3.04 Å and 2 Sc at 3.07 Å", "Sc2": "8 Ga at 2.79 to 3.06 Å, 4 Ru (1 at 2.80, 2 at 2.95 and 1 at 3.09 Å) and 2 Sc at 3.02 and 3.07 Å", "Ru": "5 Ga at 2.47 to 2.96 Å and 6 Sc at 2.80 to 3.09 Å", "Ga1": "3 Ru (2 at 2.47 and 1 at 2.65 Å), 1 Ga at 2.67 Å and 6 Sc (2 at 2.85, 1 at 2.96 and 3 at 3.06 Å)", "Ga2": "2 Ru at 2.57 and 2.96 Å, 2 Ga at 2.72 Å and 6 Sc at 2.78 to 3.36 Å"}, "shortest_distances_of_other_pairs_Å": {"Ru–Ru": 3.5}, "lowest_mixture_of_other_formulas": [{"formula": "Sc2RuGa3", "space_group": "P6_3/mmc", "share_of_atoms": 0.667, "formation_energy_eV_per_atom": -0.709, "structure_is_by_analogy": true}, {"formula": "ScRuGa", "space_group": "P-62m", "share_of_atoms": 0.333, "formation_energy_eV_per_atom": -0.665, "structure_is_by_analogy": true}], "energy_above_that_mixture_meV_per_atom": 40}, "structure": {"cell": {"a": 10.195, "b": 4.322, "c": 8.1, "beta": 121.27}, "sites": [["Sc", "2a", 0, 0, 0], ["Sc", "4i", 0.3379, 0, 0.3275], ["Ru", "4i", 0.3669, 0, 0.6908], ["Ga", "4i", 0.0753, 0, 0.4059], ["Ga", "4i", 0.3168, 0, 0.9706]], "relaxed_in": "r²SCAN", "before_relaxation": {"source": "a calculated one from the Alexandria database", "space_group": "C2/m", "cell": {"a": 10.272, "b": 4.35, "c": 8.164, "beta": 121.7}, "sites": [["Sc", "2a", 0, 0, 0], ["Sc", "4i", 0.3366, 0, 0.3294], ["Ru", "4i", 0.3677, 0, 0.6927], ["Ga", "4i", 0.0721, 0, 0.403], ["Ga", "4i", 0.3159, 0, 0.9711]]}}, "notes_on_the_results": {"notes": ["The relaxed crystal is itself among the listed phases, one from Alexandria.", "No lower state came from starting with parallel or opposed spins."]}, "run_times": {"relaxation_and_ground_state": ["The learned potential PET-MAD, first guess at the structure, which DFT may not use (9 atoms): 12 s on 4 vCPUs (AMD EPYC).", "r²SCAN single point, 3 runs (9 atoms): from 11 s (240 k-points, light settings) to 15 s (72 k-points, spin-polarised) on 4 vCPUs (AMD EPYC), summing to 37 s.", "r²SCAN single point, 9 runs: from 8 s (9 atoms, 240 k-points, spin-polarised, light settings) to 19 s (18 atoms, 120 k-points, spin-polarised, light settings) on 16 vCPUs (AMD EPYC), summing to 1.9 min.", "r²SCAN relaxation, 2 runs (9 atoms): 10 s (240 k-points, 7 steps) and 20 s (576 k-points, 6 steps) on 16 vCPUs (AMD EPYC).", "r²SCAN single point with band energies (9 atoms, 324 k-points, bands at 414 k-points): 15 s on 16 vCPUs (AMD EPYC).", "Together these used 46 vCPU-minutes."]}}